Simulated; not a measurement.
{"formula": "Sr2SnSe3", "space_group": "Immm", "property": "band gap under pressure", "method": {"name": "r²SCAN+rVV10, from cells of slightly less and more volume with the shape and atoms relaxed, at 0 K", "program": "dft", "known_error": "In our tests of r²SCAN on nine mostly stiff crystals without moments, the gap's dE/d ln V was on average 1.0 eV from the measured one and its dE/dP 7 meV per GPa, though a soft crystal's error per GPa can be many times that."}, "notes": ["The slopes leave out spin–orbit coupling, which can change them.", "The remaining notes are on the crystal's structure and ground state.", "The gap in r²SCAN+rVV10 is typically 20 to 30% too narrow, by our tests."], "values": {"gap_slope_with_pressure_meV_per_GPa": -35.4, "gap_slope_with_log_volume_eV": 1.74, "least_direct_gap_slope_with_log_volume_eV": 1.18, "hydrostatic_bulk_modulus_GPa": 49.2}, "structure": {"cell": {"a": 4.367, "b": 6.161, "c": 13.13}, "sites": [["Sr", "4i", 0, 0, 0.3341], ["Sn", "2a", 0, 0, 0], ["Se", "2d", 0.5, 0, 0.5], ["Se", "4j", 0.5, 0, 0.1638]], "relaxed_in": "r²SCAN+rVV10", "starting_structure": "a calculated one from the Alexandria database"}, "ground_state": {"method": "r²SCAN+rVV10", "program": "dft", "energy_above_hull_meV_per_atom": 38, "band_gap_eV": 1.52, "band_gap_with_spin_orbit_eV": 1.48, "magnetic_order": "none"}, "notes_on_the_results": {"notes": ["With 2% less and more volume (steps of 0.02 in ln V), and the shape and atoms relaxed, the pressure changes by +1.03 and −0.94 GPa, which is a bulk modulus of 49.2 GPa. Each 1% of volume changes a by 0.35%, b by 0.33% and c by 0.32%.", "The r²SCAN+rVV10 gap changes by −36 meV when squeezed and by +33 meV when stretched, so dE/d ln V is 1.74 eV and dE/dP is −35.4 meV per GPa.", "The least direct gap changes by −25 meV when squeezed and by +22 meV when stretched, so its dE/d ln V is 1.18 eV and its dE/dP is −23.9 meV per GPa."]}, "run_times": {"this_property": ["r²SCAN+rVV10 relaxation in a fixed cell, 6 runs (6 atoms, 240 k-points): from 6 s (2 steps) to 9 s (3 steps) on 16 vCPUs (AMD EPYC), summing to 42 s.", "r²SCAN+rVV10 single point with band energies, 3 runs (6 atoms, 48 k-points, bands at 48 k-points): 6 to 7 s each on 4 vCPUs (AMD EPYC), summing to 20 s.", "Together these used 13 vCPU-minutes."]}}